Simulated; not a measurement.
{"formula": "Fe2B2O5", "space_group": "P-1", "property": "altermagnetism and spin splitting", "method": {"name": "r²SCAN+U (U = 2.5 eV on Fe)", "program": "dft", "known_error": "Its classing of a given order agreed with a second analysis for all 137 antiferromagnets in our tests, so it is as sure as the calculated order and structure."}, "notes": ["The remaining notes are on the crystal's structure and ground state.", "In our tests on oxides, the gap in r²SCAN with a U missed measured ones by 0.5 eV on average, and was about as often too wide as too narrow.", "r²SCAN+U can choose the wrong magnetic order, or give one to a crystal that really has none."], "caution": "The crystal's structure or ground state is in some doubt; see the notes after the results.", "values": {"is_altermagnet": false, "largest_spin_moment_within_a_sphere_μB": 3.43}, "structure": {"cell": {"a": 3.265, "b": 6.134, "c": 9.395, "alpha": 104.11, "beta": 90.67, "gamma": 91.83}, "sites": [["Fe", "2i", 0.2373, 0.3636, 0.101], ["Fe", "2i", 0.2652, 0.7908, 0.6373], ["B", "2i", 0.3038, 0.3204, 0.6454], ["B", "2i", 0.3349, 0.8748, 0.1692], ["O", "2i", 0.2139, 0.0866, 0.1792], ["O", "2i", 0.2355, 0.2728, 0.4994], ["O", "2i", 0.2556, 0.5255, 0.7387], ["O", "2i", 0.262, 0.6904, 0.0571], ["O", "2i", 0.4408, 0.1419, 0.7032]], "relaxed_in": "r²SCAN+U (U = 2.5 eV on Fe)", "starting_structure": "a calculated one from the Materials Project"}, "ground_state": {"method": "r²SCAN+U", "program": "dft", "energy_above_hull_meV_per_atom": 8, "magnetic_order": "antiferromagnetic"}, "notes_on_the_results": {"notes": ["In the calculated order, spins are parallel out to 3.28 Å, and opposed in all of the Fe2–Fe2 pairs at 4.17 Å and in all at 4.21 Å. An element's sites are numbered as they come in the structure. The real crystal's pattern can be another.", "It isn't an altermagnet, since a translation takes one spin's atoms to the other's, which makes the two spins' bands the same at every k-point. None of the orders that were searched is one.", "The remaining notes are on the crystal's structure and ground state.", "The lowest calculated mixture of competing phases rests on the fitted energy of Fe, with which that metal's compounds are usually off by 0.1 eV for each of its atoms, and seldom by over 0.3. Alloys and other metal-rich compounds of Fe are left out in r²SCAN+U, and one of them might lower the mixture."]}}